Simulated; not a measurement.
{"series": "Guests on O's site in LiNbO3 (R3c)", "what_changes": "the guest", "about": "These values are gathered from the members' own records, and the series may have further members that aren't given here. A pair of members is compared in the methods that have both. The methods disagree on it if two put it in opposite orders, each by more than any stated margin, and it's otherwise too close to tell if one is within that margin. Signs are counted likewise. A percentage is null where the mean size is within the margin. Agreement between methods doesn't show that they're right.", "quantities": [{"quantity": "the donor level, at which it stops being positive, in eV below the conduction-band bottom", "methods_and_checks": ["Each member is one guest atom in a supercell at one k-point, corrected for the cell's size, and usually by a larger cell in r²SCAN, which in narrow gaps has four. With VASP its structures were searched for in PBEsol and relaxed in r²SCAN, with rVV10 where that is named. The hybrids HSE06 and DD-RSH-CAM, in our DFT code, start mainly from those and from each other's, and r²SCAN's levels are set against HSE06's band edges, so the three aren't independent. Spin–orbit coupling is left out. Where an element has several sites, members may be on different ones. A value that isn't settled is left out, and the members' own records have further doubts. On 104 measured levels r²SCAN was 14% of the gap off on average, which passed our mark. It missed on 3d metals on a site and in Ge. On 105 measured levels HSE06 was 13% of the gap off on average, which passed our mark. It missed on 3d metals on a site, on interstitials and in Ge. On 98 measured levels DD-RSH-CAM was 16% of the gap off on average, which passed our mark. It missed on 3d metals on a site, on interstitials, in Ge, on single acceptors, on interstitial hydrogen and on 3d metals. The tests of the method as it's run here weren't blind: the calculation, and our rules for which values count, were refined after results on those cases had been seen, though nothing was fitted to them. In earlier blind tests against measurement, all three passed our mark on hydrogen and missed it on single donors, and r²SCAN passed it on 3d metals and missed it on single acceptors. A level in the gap is never negative, so the tally of signs says nothing here."], "members": [{"member": "H", "note": "It rests on a trapped carrier's orbital in r²SCAN.", "r²SCAN": 0.84, "HSE06": 0.75, "DD-RSH-CAM": 1.2}, {"member": "B", "note": "It is (+1/−1) in r²SCAN. It is (+2/−1) in HSE06 and DD-RSH-CAM.", "r²SCAN": 0.78, "HSE06": 0.65, "DD-RSH-CAM": 0.93}, {"member": "C", "note": "It is (+4/−2) in each method. It was also given starting structures that our other runs suggested, which other members may have lacked.", "r²SCAN": 1.65, "HSE06": 1.53, "DD-RSH-CAM": 1.82}, {"member": "N", "note": "It is (+5/−1) in each method.", "r²SCAN": 2.73, "HSE06": 2.65, "DD-RSH-CAM": 2.94}, {"member": "F", "note": "It rests on a trapped carrier's orbital in r²SCAN.", "r²SCAN": 0.7, "HSE06": 0.6, "DD-RSH-CAM": 1.06}, {"member": "Si", "note": "It is (+1/−1) in HSE06 and DD-RSH-CAM. It isn't settled in r²SCAN.", "HSE06": 0.41, "DD-RSH-CAM": 0.71}, {"member": "P", "note": "It is (+3/−1) in each method. It was also given starting structures that our other runs suggested, which other members may have lacked.", "r²SCAN": 1.05, "HSE06": 1.05, "DD-RSH-CAM": 1.35}, {"member": "S", "note": "It is (+2/0) in each method.", "r²SCAN": 2.38, "HSE06": 2.33, "DD-RSH-CAM": 2.67}, {"member": "Cl", "note": "It rests on a trapped carrier's orbital in r²SCAN.", "r²SCAN": 0.71, "HSE06": 0.59, "DD-RSH-CAM": 1.03}, {"member": "As", "note": "It is (+1/−1) in each method. It was also given starting structures that our other runs suggested, which other members may have lacked.", "r²SCAN": 1.22, "HSE06": 1.13, "DD-RSH-CAM": 1.46}, {"member": "Se", "note": "It is (+2/0) in each method. It was also given starting structures that our other runs suggested, which other members may have lacked.", "r²SCAN": 2.18, "HSE06": 2.13, "DD-RSH-CAM": 2.48}, {"member": "Br", "note": "It rests on a trapped carrier's orbital in r²SCAN.", "r²SCAN": 0.7, "HSE06": 0.59, "DD-RSH-CAM": 1.03}], "agreement": {"margin": 0.05, "all methods": {"on_each_member's_sign": {"agree": 12, "disagree": 0}, "on_each_pair's_order": {"agree": 60, "disagree": 3, "too_close_to_tell": 3}}, "DD-RSH-CAM against HSE06": {"on_each_member's_sign": {"agree": 12, "disagree": 0}, "on_each_pair's_order": {"agree": 60, "disagree": 2, "too_close_to_tell": 4}, "mean_difference": 0.356, "mean_absolute_difference_as_percent_of_the_mean_size": 29.6, "mean_absolute_difference_in_changes_between_members_as_percent_of_their_mean_size": 9.3}, "r²SCAN against HSE06": {"on_each_member's_sign": {"agree": 11, "disagree": 0}, "on_each_pair's_order": {"agree": 51, "disagree": 0, "too_close_to_tell": 4}, "mean_difference": 0.0855, "mean_absolute_difference_as_percent_of_the_mean_size": 6.7, "mean_absolute_difference_in_changes_between_members_as_percent_of_their_mean_size": 5.0}}}, {"quantity": "the acceptor level, at which it turns negative, in eV above the valence-band top", "methods_and_checks": ["Each member is one guest atom in a supercell at one k-point, corrected for the cell's size, and usually by a larger cell in r²SCAN, which in narrow gaps has four. With VASP its structures were searched for in PBEsol and relaxed in r²SCAN, with rVV10 where that is named. The hybrids HSE06 and DD-RSH-CAM, in our DFT code, start mainly from those and from each other's, and r²SCAN's levels are set against HSE06's band edges, so the three aren't independent. Spin–orbit coupling is left out. Where an element has several sites, members may be on different ones. A value that isn't settled is left out, and the members' own records have further doubts. On 104 measured levels r²SCAN was 14% of the gap off on average, which passed our mark. It missed on 3d metals on a site and in Ge. On 105 measured levels HSE06 was 13% of the gap off on average, which passed our mark. It missed on 3d metals on a site, on interstitials and in Ge. On 98 measured levels DD-RSH-CAM was 16% of the gap off on average, which passed our mark. It missed on 3d metals on a site, on interstitials, in Ge, on single acceptors, on interstitial hydrogen and on 3d metals. The tests of the method as it's run here weren't blind: the calculation, and our rules for which values count, were refined after results on those cases had been seen, though nothing was fitted to them. In earlier blind tests against measurement, all three passed our mark on hydrogen and missed it on single donors, and r²SCAN passed it on 3d metals and missed it on single acceptors. A level in the gap is never negative, so the tally of signs says nothing here."], "members": [{"member": "H", "note": "None is counted, though there may be one, in each method."}, {"member": "B", "note": "It is (+1/−1) in r²SCAN. It is (+2/−1) in HSE06 and DD-RSH-CAM.", "r²SCAN": 4.25, "HSE06": 4.48, "DD-RSH-CAM": 5.27}, {"member": "C", "note": "It is (+4/−2) in each method. It was also given starting structures that our other runs suggested, which other members may have lacked.", "r²SCAN": 3.38, "HSE06": 3.6, "DD-RSH-CAM": 4.37}, {"member": "N", "note": "It is (+5/−1) in each method.", "r²SCAN": 2.3, "HSE06": 2.48, "DD-RSH-CAM": 3.25}, {"member": "F", "note": "None is counted, though there may be one, in each method."}, {"member": "Si", "note": "It is (+1/−1) in HSE06 and DD-RSH-CAM. None is counted, though there may be one, in r²SCAN.", "HSE06": 4.72, "DD-RSH-CAM": 5.48}, {"member": "P", "note": "It is (+3/−1) in each method. It was also given starting structures that our other runs suggested, which other members may have lacked.", "r²SCAN": 3.98, "HSE06": 4.08, "DD-RSH-CAM": 4.84}, {"member": "S", "note": "None is counted, though there may be one, in each method."}, {"member": "Cl", "note": "None is counted, though there may be one, in each method."}, {"member": "As", "note": "It is (+1/−1) in each method. It was also given starting structures that our other runs suggested, which other members may have lacked.", "r²SCAN": 3.81, "HSE06": 4.0, "DD-RSH-CAM": 4.74}, {"member": "Se", "note": "None is counted, though there may be one, in each method. It was also given starting structures that our other runs suggested, which other members may have lacked."}, {"member": "Br", "note": "None is counted, though there may be one, in r²SCAN.", "HSE06": 4.73, "DD-RSH-CAM": 5.58}], "agreement": {"margin": 0.05, "all methods": {"on_each_member's_sign": {"agree": 7, "disagree": 0}, "on_each_pair's_order": {"agree": 20, "disagree": 0, "too_close_to_tell": 1}}, "DD-RSH-CAM against HSE06": {"on_each_member's_sign": {"agree": 7, "disagree": 0}, "on_each_pair's_order": {"agree": 20, "disagree": 0, "too_close_to_tell": 1}, "mean_difference": 0.777, "mean_absolute_difference_as_percent_of_the_mean_size": 19.4, "mean_absolute_difference_in_changes_between_members_as_percent_of_their_mean_size": 4.2}, "r²SCAN against HSE06": {"on_each_member's_sign": {"agree": 5, "disagree": 0}, "on_each_pair's_order": {"agree": 10, "disagree": 0}, "mean_difference": -0.184, "mean_absolute_difference_as_percent_of_the_mean_size": 4.9, "mean_absolute_difference_in_changes_between_members_as_percent_of_their_mean_size": 6.7}}}, {"quantity": "formation energy from the elements at 0 K, with the Fermi level in mid-gap, in eV", "methods_and_checks": ["The guest comes from its element at 0 K, and any atom that it replaces returns to its own, so no compound limits their chemical potentials. The Fermi level is in the middle of HSE06's gap, and each method has its own lowest charge there. The elements have r²SCAN's structures and magnetic orders in each method, but for weak moments and moves worth under 0.05 eV, and any change that r²SCAN found in a larger supercell is added in each. Unless it's noted otherwise, the r²SCAN and rev-vdW-DF2 values are VASP's, shifted by our DFT code's difference from it on single points in r²SCAN. The HSE06 value comes from the same code and supercells as its levels, with no dispersion forces. The rev-vdW-DF2 value comes from single points in VASP on r²SCAN's structures and spins, at each charge within 0.5 eV of the lowest in r²SCAN. HSE06's and rev-vdW-DF2's formation energies haven't been checked against measurements."], "members": [{"member": "H", "r²SCAN": 1.98, "HSE06": 1.6, "rev-vdW-DF2": 2.21}, {"member": "B", "note": "The shift of VASP's values is 0.26 eV downwards.", "r²SCAN": -0.62, "HSE06": -1.19, "rev-vdW-DF2": -0.18}, {"member": "N", "r²SCAN": 4.89, "HSE06": 4.87, "rev-vdW-DF2": 4.76}, {"member": "F", "r²SCAN": -1.83, "HSE06": -1.86, "rev-vdW-DF2": -1.6}, {"member": "Si", "r²SCAN": -1.8, "HSE06": -2.29, "rev-vdW-DF2": -1.2}, {"member": "S", "r²SCAN": 4.06, "rev-vdW-DF2": 4.04}, {"member": "Cl", "HSE06": 1.74, "rev-vdW-DF2": 1.8}, {"member": "Se", "note": "It was also given starting structures that our other runs suggested, which other members may have lacked.", "r²SCAN": 4.86, "HSE06": 4.53, "rev-vdW-DF2": 4.85}, {"member": "Br", "r²SCAN": 3.46, "HSE06": 3.25, "rev-vdW-DF2": 3.52}]}, {"quantity": "its charge with the Fermi level in mid-gap", "methods_and_checks": ["Each member is one guest atom in a supercell at one k-point, corrected for the cell's size, and usually by a larger cell in r²SCAN, which in narrow gaps has four. With VASP its structures were searched for in PBEsol and relaxed in r²SCAN, with rVV10 where that is named. The hybrids HSE06 and DD-RSH-CAM, in our DFT code, start mainly from those and from each other's, and r²SCAN's levels are set against HSE06's band edges, so the three aren't independent. Spin–orbit coupling is left out. Where an element has several sites, members may be on different ones. A value that isn't settled is left out, and the members' own records have further doubts. On 104 measured levels r²SCAN was 14% of the gap off on average, which passed our mark. It missed on 3d metals on a site and in Ge. On 105 measured levels HSE06 was 13% of the gap off on average, which passed our mark. It missed on 3d metals on a site, on interstitials and in Ge. On 98 measured levels DD-RSH-CAM was 16% of the gap off on average, which passed our mark. It missed on 3d metals on a site, on interstitials, in Ge, on single acceptors, on interstitial hydrogen and on 3d metals. The tests of the method as it's run here weren't blind: the calculation, and our rules for which values count, were refined after results on those cases had been seen, though nothing was fitted to them. In earlier blind tests against measurement, all three passed our mark on hydrogen and missed it on single donors, and r²SCAN passed it on 3d metals and missed it on single acceptors. In the tallies, a charge of 0 or two equal charges count as too close to tell."], "members": [{"member": "H", "r²SCAN": 3.0, "HSE06": 3.0, "DD-RSH-CAM": 3.0}, {"member": "B", "r²SCAN": 5.0, "HSE06": 5.0, "DD-RSH-CAM": 5.0}, {"member": "N", "r²SCAN": -1.0, "HSE06": -1.0, "DD-RSH-CAM": 5.0}, {"member": "F", "r²SCAN": 1.0, "HSE06": 1.0, "DD-RSH-CAM": 1.0}, {"member": "Si", "r²SCAN": 6.0, "HSE06": 6.0, "DD-RSH-CAM": 6.0}, {"member": "S", "r²SCAN": 2.0}, {"member": "Cl", "r²SCAN": 1.0, "HSE06": 1.0, "DD-RSH-CAM": 1.0}, {"member": "Se", "note": "It was also given starting structures that our other runs suggested, which other members may have lacked.", "r²SCAN": 2.0, "HSE06": 2.0}, {"member": "Br", "r²SCAN": 1.0, "HSE06": 1.0, "DD-RSH-CAM": 1.0}], "agreement": {"all methods": {"on_each_member's_sign": {"agree": 7, "disagree": 1}, "on_each_pair's_order": {"agree": 20, "disagree": 4, "too_close_to_tell": 4}}, "HSE06 against r²SCAN": {"on_each_member's_sign": {"agree": 8, "disagree": 0}, "on_each_pair's_order": {"agree": 25, "disagree": 0, "too_close_to_tell": 3}, "mean_difference": 0.0, "mean_absolute_difference_as_percent_of_the_mean_size": 0.0, "mean_absolute_difference_in_changes_between_members_as_percent_of_their_mean_size": 0.0}, "DD-RSH-CAM against r²SCAN": {"on_each_member's_sign": {"agree": 6, "disagree": 1}, "on_each_pair's_order": {"agree": 13, "disagree": 4, "too_close_to_tell": 4}, "mean_difference": 0.857, "mean_absolute_difference_as_percent_of_the_mean_size": 33.3, "mean_absolute_difference_in_changes_between_members_as_percent_of_their_mean_size": 58.1}}}, {"quantity": "the distance from the guest to its nearest atom at that charge, in Å", "methods_and_checks": ["It is VASP's, in the first supercell, after a search in PBEsol, and wasn't checked against measurement. Each functional relaxes from the last one's structure, and stops once it's predicted to gain under 8 meV more (16 in r²SCAN, after its first step), so distances may be a few hundredths of an Å off its own minimum, or still the last one's."], "members": [{"member": "H"}, {"member": "B"}, {"member": "N", "r²SCAN": 1.86}, {"member": "F", "r²SCAN": 2.04}, {"member": "Si"}, {"member": "S", "r²SCAN": 1.68}, {"member": "Cl", "r²SCAN": 2.2}, {"member": "Se", "note": "It was also given starting structures that our other runs suggested, which other members may have lacked.", "r²SCAN": 1.85}, {"member": "Br", "r²SCAN": 2.27}]}]}